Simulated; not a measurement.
{"material": "ZrO2 with Ce on 12.5% of the cation sites, with the dopants in quasi-random arrangement 3, stress-free", "series": ["ZrO2 with 4 Ce on cation sites, in a cell of 32 formula units, stress-free: the dopants' arrangement changes", "ZrO2 with 4 X on cation sites, in a cell of 32 formula units, with the dopants in quasi-random arrangement 3, stress-free: the element X changes", "ZrO2 with n Ce on cation sites, in a cell of 32 formula units, with the dopants in quasi-random arrangement 3, stress-free: the number n changes"], "method": "Plane-wave PAW DFT in our DFT code, with static nuclei, in a neutral periodic cell of 32 formula units, Zr28Ce4O64. Structures were searched with the learned potential PET-MAD, which also proposed the steps, and relaxed on r²SCAN+rVV10's forces at the k-point (¼, ¼, ¼). Values in r²SCAN, PBEsol and LDA are each relaxed again in that functional, on its own lattice, and HSE06's are single points on the r²SCAN+rVV10 structures. Energies, gaps and charges are taken on four k-points that include Γ, after a search for lower electronic states, which also tries spin in the main method, and in the others if the gap is narrow. A gap is between the last filled and the first empty level there, a defect's included. The smooth cutoff is centred at 570 eV, or 510 eV in HSE06. The cell's edges are free and its angles held, but for the monoclinic phase's own. The polar phase's long axis is a, its polar and spacer layers alternate along b, and its polar axis is c. Space groups are those of the pure oxides. Each phase was tested for a plateau by relaxing its atoms further, towards 0.001 eV/Å, and then its cell if they moved, and any fall of over 0.5 meV per formula unit was kept. The cations are in one fixed quasi-random arrangement. Coordinations are Hoppe's effective ones, with their weighted bond lengths. The search for the tetragonal phase leans against forms in which Hf and Zr lose their eighth bond, and of two searches for a sevenfold phase, one that keeps it whole is preferred to one that half collapses. Two cells' levels are lined up by the mean electrostatic potential at their O atoms. There is no vibrational, surface or interface energy.", "known_errors": ["The checks against measurements give mean differences, for r²SCAN+rVV10 unless another method is named. Our marks were set beforehand. A value's is in brackets, and changes between compositions or stresses have to be within 50% of their size, with 80% going the right way.", "The polar phase's lattice constants, against measured ones of HfO2 with Ce, Y or Zr and of ZrO2: 0.6% off on 16 values (mark 1%). This met our marks.", "The HSE06 gap, against a film of Hf0.5Zr0.5O2: 6% too high on 1 value (mark 10%). This met our marks.", "The tetragonal phase's energy over the monoclinic's at 0 K, against the heats of that change in hot HfO2 and ZrO2: 28% too high on 2 values (mark 30%); the change is 98% off. This missed our marks.", "Whether the dopants with which one lab found a high remanent polarisation (Y, La, Sr, Ba, Nd, Sm and Er) favour polar over monoclinic HfO2, at 6.25%, more than those with a low one (Al, Ga, In, Mg, Co and Ni): 42 of 42 pairs go the right way. This met our marks. The order within either group wasn't tested.", "Which way HfO2's phases move with more Y, Sr, Ba, Mg or Ce, against experiment: 5 of 6 go the right way. This met our marks. The wrong one is Mg's.", "Other dopants weren't checked, nor the effects of vacancies or strain.", "VASP's r²SCAN+rVV10 differs by 6% on 23 energies (of 36 meV per formula unit on average).", "In undoped crystals, on 33 energies (of 47 meV per formula unit on average), the differences from the RPA are 6% for r²SCAN+rVV10, 33% for r²SCAN, 13% for PBEsol, 35% for LDA and 50% for HSE06.", "A doped cell's stress-free phases are searched twice, the second time harder. So a lower form may remain.", "Another quasi-random arrangement of the dopants changed 84 energies between phases by 24% on average, and 28 meV per formula unit at most."], "energy_over_the_polar_phase_meV_per_formula_unit": {"monoclinic (P2₁/c)": {"r²SCAN+rVV10": -9.4, "r²SCAN": -26.6, "PBEsol": -29.3, "LDA": -13.9, "HSE06": -39.4, "methods_agree_on_the_sign": "yes"}, "antipolar orthorhombic (Pbca)": {"r²SCAN+rVV10": -5.9, "r²SCAN": -1.9, "PBEsol": -3.4, "LDA": -4.9, "HSE06": 0.8, "methods_agree_on_the_sign": "too close to tell"}, "tetragonal (P4₂/nmc)": {"r²SCAN+rVV10": 3.6, "r²SCAN": 9.6, "PBEsol": 0.7, "LDA": -19.8, "HSE06": 11.4, "methods_agree_on_the_sign": "no"}}, "lowest_of_these": {"r²SCAN+rVV10": "monoclinic", "r²SCAN": "monoclinic", "PBEsol": "monoclinic", "LDA": "tetragonal", "HSE06": "monoclinic"}, "changes": {"from": "ZrO2 with Ce on 12.5% of the cation sites, stress-free", "the polar phase's own energy, in meV per formula unit": {"r²SCAN+rVV10": 3.9, "r²SCAN": 3.8, "PBEsol": 3.6, "LDA": 3.8, "HSE06": 3.5, "methods_agree_on_the_sign": "yes"}, "the monoclinic (P2₁/c) phase's energy over the polar phase's, in meV per formula unit": {"r²SCAN+rVV10": -2.1, "r²SCAN": -1.3, "PBEsol": -1.7, "LDA": -2.1, "HSE06": 3.3, "methods_agree_on_the_sign": "no"}, "the antipolar orthorhombic (Pbca) phase's energy over the polar phase's, in meV per formula unit": {"r²SCAN+rVV10": -1.3, "r²SCAN": -1.3, "PBEsol": -1.5, "LDA": -1.5, "HSE06": -1.1, "methods_agree_on_the_sign": "too close to tell"}, "the tetragonal (P4₂/nmc) phase's energy over the polar phase's, in meV per formula unit": {"r²SCAN+rVV10": -3.6, "r²SCAN": -3.6, "PBEsol": -3.4, "LDA": -3.7, "HSE06": -3.4, "methods_agree_on_the_sign": "yes"}, "the polar phase's gap, in eV": {"r²SCAN+rVV10": 0.02, "r²SCAN": 0.01, "PBEsol": 0.02, "LDA": 0.02, "HSE06": 0.04, "methods_agree_on_the_sign": "too close to tell"}, "the polar phase's last filled and first empty levels, in eV": {"HSE06": [0.0, 0.03]}}, "phases": {"polar orthorhombic (Pca2₁)": {"search": "PET-MAD relaxed 51 starts, of which 51 kept this phase, and r²SCAN+rVV10 refined 2.", "r²SCAN+rVV10": {"a_b_c_A": [5.306, 5.114, 5.14], "volume_per_cation_site_A3": 34.87, "by_element": {"Ce": {"coordination": 6.7, "bond_A": 2.268, "bader_charge_e": 2.41}, "Zr": {"coordination": 6.7, "bond_A": 2.151, "bader_charge_e": 2.69}, "O": {"coordination": 3.4, "bond_A": 2.16, "bader_charge_e": -1.33}}, "mean_anion_shifts_from_fluorite_A": {"tetragonal_along_a": 0.346, "polar_along_c": 0.265, "antipolar_along_c": 0.262}, "rms_shift_from_the_pure_phase_A": 0.09}, "r²SCAN": {"a_b_c_A": [5.323, 5.125, 5.154]}, "PBEsol": {"a_b_c_A": [5.289, 5.103, 5.128]}, "LDA": {"a_b_c_A": [5.243, 5.07, 5.091]}, "gap_eV": {"r²SCAN+rVV10": 2.32, "r²SCAN": 2.28, "PBEsol": 2.05, "LDA": 2.1, "HSE06": 3.91}}, "monoclinic (P2₁/c)": {"search": "PET-MAD relaxed 51 starts, of which 51 kept this phase, and r²SCAN+rVV10 refined 2.", "r²SCAN+rVV10": {"a_b_c_A": [5.331, 5.187, 5.271], "angles_deg": [90.0, 90.0, 98.8], "volume_per_cation_site_A3": 36.01, "by_element": {"Ce": {"coordination": 6.7, "bond_A": 2.254, "bader_charge_e": 2.4}, "Zr": {"coordination": 6.7, "bond_A": 2.148, "bader_charge_e": 2.68}, "O": {"coordination": 3.4, "bond_A": 2.159, "bader_charge_e": -1.32}}}, "r²SCAN": {"a_b_c_A": [5.4, 5.22, 5.244], "angles_deg": [90.0, 90.0, 99.2]}, "PBEsol": {"a_b_c_A": [5.352, 5.193, 5.24], "angles_deg": [90.0, 90.0, 99.4]}, "LDA": {"a_b_c_A": [5.286, 5.149, 5.216], "angles_deg": [90.0, 90.0, 99.3]}, "gap_eV": {"r²SCAN+rVV10": 2.47, "r²SCAN": 2.42, "PBEsol": 2.19, "LDA": 2.25, "HSE06": 4.07}, "last_filled_and_first_empty_levels'_shifts_from_the_polar_phase_eV": {"HSE06": [-0.04, 0.12]}}, "antipolar orthorhombic (Pbca)": {"search": "PET-MAD relaxed 51 starts, of which 51 kept this phase, and r²SCAN+rVV10 refined 2.", "r²SCAN+rVV10": {"a_b_c_A": [5.294, 5.091, 5.136], "volume_per_cation_site_A3": 34.61, "by_element": {"Ce": {"coordination": 6.8, "bond_A": 2.267, "bader_charge_e": 2.41}, "Zr": {"coordination": 6.8, "bond_A": 2.155, "bader_charge_e": 2.69}, "O": {"coordination": 3.4, "bond_A": 2.163, "bader_charge_e": -1.33}}}, "r²SCAN": {"a_b_c_A": [5.304, 5.104, 5.151]}, "PBEsol": {"a_b_c_A": [5.279, 5.081, 5.124]}, "LDA": {"a_b_c_A": [5.24, 5.047, 5.085]}, "gap_eV": {"r²SCAN+rVV10": 2.44, "r²SCAN": 2.4, "PBEsol": 2.17, "LDA": 2.22, "HSE06": 4.04}, "last_filled_and_first_empty_levels'_shifts_from_the_polar_phase_eV": {"HSE06": [-0.12, 0.02]}}, "tetragonal (P4₂/nmc)": {"search": "PET-MAD relaxed 51 starts, of which 51 kept this phase, and r²SCAN+rVV10 refined 2.", "r²SCAN+rVV10": {"a_b_c_A": [5.231, 5.125, 5.127], "volume_per_cation_site_A3": 34.37, "by_element": {"Ce": {"coordination": 7.5, "bond_A": 2.294, "bader_charge_e": 2.41}, "Zr": {"coordination": 6.7, "bond_A": 2.163, "bader_charge_e": 2.7}, "O": {"coordination": 3.4, "bond_A": 2.177, "bader_charge_e": -1.33}}, "rms_shift_from_the_pure_phase_A": 0.08, "share_of_Hf_and_Zr_with_eight_bonds_of_those_that_vacancies_allow": 1}, "r²SCAN": {"a_b_c_A": [5.26, 5.137, 5.138]}, "PBEsol": {"a_b_c_A": [5.201, 5.111, 5.114]}, "LDA": {"a_b_c_A": [5.131, 5.073, 5.079]}, "gap_eV": {"r²SCAN+rVV10": 2.61, "r²SCAN": 2.55, "PBEsol": 2.32, "LDA": 2.41, "HSE06": 4.12}, "last_filled_and_first_empty_levels'_shifts_from_the_polar_phase_eV": {"HSE06": [-0.17, 0.04]}}, "non-polar orthorhombic (Pbcn)": {"search": "PET-MAD relaxed 27 starts, of which 0 kept this phase, and r²SCAN+rVV10 refined 2.", "not_found": "In r²SCAN+rVV10 it relaxed to a structure nearer to the tetragonal phase. It ended 0.08 Å rms from the pure tetragonal phase, with 0 atoms over 0.7 Å from its sites, and 4% of the way to the polar phase. That end lies at +3.6 meV per formula unit from the polar phase."}}, "r²SCAN+rVV10_structure_of_the_polar_phase": {"cell_A": [[10.613, 0.0, 0.0], [0.0, 10.228, 0.0], [0.0, 0.0, 10.28]], "fractional_positions": {"Ce": "0.0098 0.0020 0.0074; 0.2616 0.2450 0.5072; 0.2412 0.5068 0.2485; 0.7396 0.0000 0.7540", "Zr": "0.0130 0.0053 0.4991; 0.9829 0.2452 0.2532; 0.9855 0.2440 0.7516; 0.0144 0.5099 0.9974; 0.0123 0.5116 0.4982; 0.9842 0.7401 0.2488; 0.9849 0.7362 0.7432; 0.2382 0.0092 0.2531; 0.2346 0.0049 0.7512; 0.2655 0.2398 0.9956; 0.2340 0.5106 0.7519; 0.2685 0.7416 0.9990; 0.2653 0.7464 0.5022; 0.5124 0.0074 0.0019; 0.5165 0.0107 0.4976; 0.4869 0.2397 0.2463; 0.4883 0.2412 0.7532; 0.5162 0.5078 0.9983; 0.5171 0.5116 0.4997; 0.4863 0.7474 0.2513; 0.4834 0.7396 0.7491; 0.7350 0.0108 0.2496; 0.7631 0.2487 0.0026; 0.7646 0.2434 0.5009; 0.7324 0.5087 0.2492; 0.7341 0.5075 0.7466; 0.7645 0.7361 0.9984; 0.7640 0.7408 0.4937", "O": "0.1384 0.1447 0.1293; 0.1082 0.1383 0.3738; 0.1309 0.1336 0.6311; 0.1202 0.1480 0.8738; 0.0616 0.4072 0.1727; 0.1724 0.4152 0.4292; 0.0727 0.4037 0.6736; 0.1839 0.4116 0.9313; 0.1287 0.6524 0.1189; 0.1129 0.6512 0.3777; 0.1345 0.6403 0.6235; 0.1143 0.6419 0.8715; 0.0747 0.9070 0.1930; 0.1866 0.9142 0.4355; 0.0667 0.9032 0.6762; 0.1830 0.9024 0.9236; 0.3852 0.1039 0.1248; 0.3732 0.1057 0.3726; 0.3873 0.1026 0.6300; 0.3655 0.1048 0.8757; 0.3207 0.3313 0.1722; 0.4301 0.3549 0.4147; 0.3234 0.3432 0.6932; 0.4352 0.3402 0.9319; 0.3930 0.6157 0.1208; 0.3702 0.6180 0.3801; 0.3843 0.6053 0.6266; 0.3651 0.6061 0.8756; 0.3191 0.8434 0.1765; 0.4317 0.8466 0.4276; 0.3163 0.8381 0.6802; 0.4312 0.8424 0.9249; 0.6343 0.1443 0.1263; 0.6167 0.1458 0.3748; 0.6306 0.1482 0.6230; 0.6122 0.1441 0.8812; 0.5675 0.4094 0.1747; 0.6821 0.4104 0.4279; 0.5678 0.4084 0.6765; 0.6820 0.4104 0.9254; 0.6368 0.6447 0.1261; 0.6153 0.6443 0.3740; 0.6356 0.6423 0.6234; 0.6149 0.6431 0.8739; 0.5683 0.9119 0.1827; 0.6823 0.9084 0.4248; 0.5647 0.9015 0.6712; 0.6748 0.9037 0.9400; 0.8792 0.1172 0.1327; 0.8617 0.1082 0.3778; 0.8904 0.1136 0.6226; 0.8639 0.1213 0.8788; 0.8154 0.3465 0.1777; 0.9303 0.3443 0.4266; 0.8181 0.3428 0.6778; 0.9318 0.3465 0.9269; 0.8828 0.6088 0.1226; 0.8649 0.6079 0.3714; 0.8835 0.6016 0.6225; 0.8648 0.6045 0.8722; 0.8272 0.8516 0.1647; 0.9301 0.8424 0.4221; 0.8224 0.8324 0.6625; 0.9167 0.8423 0.9054"}}, "run_times": ["one phase's search with PET-MAD, and its r²SCAN+rVV10 relaxations in our DFT code, 5 runs (96 atoms): 209 to 384 s each on 4 vCPUs (AMD EPYC).", "one phase's search with PET-MAD, and its r²SCAN+rVV10 relaxations in our DFT code, 5 runs (96 atoms): 201 to 1,854 s each on 8 vCPUs (Intel Xeon).", "tighter r²SCAN+rVV10 relaxations of the phases in our DFT code, 4 runs (96 atoms): 68 to 198 s each on 8 vCPUs (Intel Xeon).", "r²SCAN+rVV10 single points in our DFT code, with a search for lower electronic states and Bader charges (96 atoms): 4,942 s on 8 vCPUs (Intel Xeon).", "the phases, bands and saddle relaxed again in r²SCAN, in our DFT code, with steps from PET-MAD (96 atoms): 2,282 s on 8 vCPUs (Intel Xeon).", "tighter r²SCAN relaxations of the phases in our DFT code (96 atoms): 402 s on 8 vCPUs (AMD EPYC).", "r²SCAN single points in our DFT code, with a search for lower electronic states (96 atoms): 912 s on 8 vCPUs (Intel Xeon).", "the phases, bands and saddle relaxed again in PBEsol, in our DFT code, with steps from PET-MAD (96 atoms): 1,712 s on 8 vCPUs (AMD EPYC).", "tighter PBEsol relaxations of the phases in our DFT code (96 atoms): 349 s on 8 vCPUs (AMD EPYC).", "PBEsol single points in our DFT code, with a search for lower electronic states (96 atoms): 676 s on 8 vCPUs (Intel Xeon).", "the phases, bands and saddle relaxed again in LDA, in our DFT code, with steps from PET-MAD (96 atoms): 1,131 s on 8 vCPUs (AMD EPYC).", "tighter LDA relaxations of the phases in our DFT code (96 atoms): 198 s on 8 vCPUs (Intel Xeon).", "LDA single points in our DFT code, with a search for lower electronic states (96 atoms): 643 s on 8 vCPUs (AMD EPYC).", "HSE06 single points in our DFT code, with a search for lower electronic states (96 atoms): 2,706 s on 16 vCPUs (AMD EPYC)."]}